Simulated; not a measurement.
{"formula": "SiO2", "space_group": "Immm", "property": "electric field gradients and quadrupole couplings", "method": {"name": "r²SCAN", "program": "dft", "known_error": "In our tests on 74 crystals, 83 quadrupole couplings of various elements lay typically 10% from the measured ones, and within 25% four times in five, though small ones can be far off."}, "notes": ["The gradients are for atoms at rest. Vzz is the tensor's principal value of largest size. A coupling is the size of eQVzz/h, for the isotope's tabulated quadrupole moment Q (Stone, IAEA, INDC(NDS)-0833, 2021). A site's number counts its element's sites in the structure's order.", "The remaining notes are on the crystal's structure and ground state.", "A real form can lie above another if it is made at high pressure or temperature. DFT can also misrank two forms, as r²SCAN puts rutile above anatase, and hcp Co above bcc.", "The gap in r²SCAN is typically 20 to 30% too narrow, by our tests."], "caution": "Some of these results are doubtful; see the notes after them.", "structure": {"cell": {"a": 7.508, "b": 14.223, "c": 18.998}, "sites": [["Si", "4i", 0, 0, 0.1541], ["Si", "8l", 0, 0.2007, 0.0837], ["Si", "8m", 0.2936, 0, 0.2736], ["Si", "16o", 0.2064, 0.202, 0.3248], ["O", "4g", 0, 0.2107, 0], ["O", "4j", 0.5, 0, 0.2505], ["O", "8k", 0.25, 0.25, 0.25], ["O", "8l", 0, 0.0912, 0.1047], ["O", "8l", 0, 0.2176, 0.344], ["O", "8m", 0.176, 0, 0.2028], ["O", "16o", 0.1761, 0.2507, 0.1143], ["O", "16o", 0.2502, 0.4088, 0.1792]], "relaxed_in": "r²SCAN", "starting_structure": "a measured one from the Crystallography Open Database"}, "values": {"sites": {"Si1": {"Vzz_1e21_V_per_m2": 0.73, "asymmetry": 0.96}, "Si2": {"Vzz_1e21_V_per_m2": -0.55, "asymmetry": 0.38}, "Si3": {"Vzz_1e21_V_per_m2": 0.89, "asymmetry": 0.17}, "Si4": {"Vzz_1e21_V_per_m2": 0.97, "asymmetry": 0.76}, "O1": {"Vzz_1e21_V_per_m2": 10.2, "asymmetry": 0.01, "Vzz_axis": "along c (towards a neighbouring Si)", "isotope": "17O", "quadrupole_coupling_size_MHz": 6.33, "highest_NQR_line_MHz": 1.9}, "O2": {"Vzz_1e21_V_per_m2": 9.29, "asymmetry": 0.12, "Vzz_axis": "along a", "isotope": "17O", "quadrupole_coupling_size_MHz": 5.75, "highest_NQR_line_MHz": 1.72}, "O3": {"Vzz_1e21_V_per_m2": 9.84, "asymmetry": 0.05, "Vzz_axis": "towards a neighbouring Si", "isotope": "17O", "quadrupole_coupling_size_MHz": 6.09, "highest_NQR_line_MHz": 1.83}, "O4": {"Vzz_1e21_V_per_m2": 9.78, "asymmetry": 0.11, "Vzz_axis": "towards a neighbouring Si", "isotope": "17O", "quadrupole_coupling_size_MHz": 6.05, "highest_NQR_line_MHz": 1.81}, "O5": {"Vzz_1e21_V_per_m2": 9.41, "asymmetry": 0.16, "Vzz_axis": "along a", "isotope": "17O", "quadrupole_coupling_size_MHz": 5.83, "highest_NQR_line_MHz": 1.74}, "O6": {"Vzz_1e21_V_per_m2": 9.66, "asymmetry": 0.01, "Vzz_axis": "towards a neighbouring Si", "isotope": "17O", "quadrupole_coupling_size_MHz": 5.98, "highest_NQR_line_MHz": 1.79}, "O7": {"Vzz_1e21_V_per_m2": 9.64, "asymmetry": 0.12, "Vzz_axis": "at 13° to its shortest bond (to Si)", "isotope": "17O", "quadrupole_coupling_size_MHz": 5.97, "highest_NQR_line_MHz": 1.79}, "O8": {"Vzz_1e21_V_per_m2": 9.35, "asymmetry": 0.08, "Vzz_axis": "at 15° to its shortest bond (to Si)", "isotope": "17O", "quadrupole_coupling_size_MHz": 5.79, "highest_NQR_line_MHz": 1.73}}}, "ground_state": {"method": "r²SCAN", "program": "dft", "energy_above_hull_meV_per_atom": 19, "magnetic_order": "none"}, "notes_on_the_results": {"notes": ["By Löwdin's projections, O1's p orbital along the axis of Vzz holds 1.59 electrons, and the two across it 1.83 each on average; O3's p orbital along the axis of Vzz holds 1.60 electrons, and the two across it 1.83 each on average; O4's p orbital along the axis of Vzz holds 1.59 electrons, and the two across it 1.82 each on average. These counts move charge from anions to cations, so they compare only between sites with like neighbours, and to about 0.03 electron. In our tests such counts followed large changes of a gradient, but not always those of about 10%.", "Where the asymmetry is near 1, Vzz's sign and axis say little.", "The remaining notes are on the crystal's structure and ground state.", "The crystal lies 19 meV per atom above another structure of this formula, a measured one (COD 9005017) in space group P3_221."]}, "run_times": {"this_property": ["r²SCAN single point with electric field gradients (54 atoms, 45 k-points): 24 s on 16 vCPUs (AMD EPYC).", "r²SCAN single point (54 atoms, 45 k-points): 30 s on 16 vCPUs (AMD EPYC).", "Together these used 14 vCPU-minutes."]}}